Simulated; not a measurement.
{"formula": "Ba2SiO4", "space_group": "Pnma", "property": "relaxed structure and ground state", "method": {"name": "PBE", "program": "dft", "in_general": "The crystal is relaxed with density functional theory in a plane-wave PAW code, using PBE, a GGA functional, with spin. DFT starts from a learned potential's guess (PET-MAD or PET-OMat) where that lies near the starting structure, and from the starting structure too where the guess goes far. A few collinear magnetic orders are tried wherever a moment survives, and the relaxation keeps the starting symmetry unless such an order lowers it. All this is at 0 K, for perfectly ordered crystals, without zero-point energy, spin–orbit coupling, a Hubbard U or long-range dispersion forces."}, "values": {"volume_Å3_per_atom": 16.41, "density_g_per_cm3": 5.3, "formation_energy_eV_per_atom": -2.979, "band_gap_eV": 4.76, "least_direct_gap_eV": 4.76, "magnetic_order": "none"}, "structure": {"cell": {"a": 7.551, "b": 5.861, "c": 10.384}, "sites": [["Ba", "4c", 0.0054, 0.25, 0.1953], ["Ba", "4c", 0.3376, 0.25, 0.9198], ["Si", "4c", 0.2741, 0.25, 0.5794], ["O", "4c", 0.1931, 0.25, 0.43], ["O", "4c", 0.4918, 0.25, 0.5808], ["O", "8d", 0.1961, 0.0185, 0.6502]], "relaxed_in": "PBE", "starting_structure": "a calculated one from the Materials Project", "before_relaxation": {"space_group": "Pnma", "cell": {"a": 7.559, "b": 5.828, "c": 10.284}, "sites": [["Ba", "4c", 0.0081, 0.25, 0.1937], ["Ba", "4c", 0.3398, 0.25, 0.9149], ["Si", "4c", 0.2717, 0.25, 0.5801], ["O", "4c", 0.1927, 0.25, 0.4303], ["O", "4c", 0.4873, 0.25, 0.5839], ["O", "8d", 0.1935, 0.0198, 0.6509]]}}, "notes_on_the_results": {"notes": ["Relaxed Ba₂SiO₄: space group Pnma, 28 atoms in the primitive cell, 16.41 Å³ per atom, 5.30 g/cm³", "Neighbours: Ba1 has 9 O at 2.69 to 3.16 Å. Ba2 has 10 O at 2.61 to 3.29 Å and 1 Si at 3.30 Å [1 more O at 3.71 Å]. Si has 4 O (1 at 1.64, 2 at 1.65 and 1 at 1.67 Å) [SiO₄ tetrahedron]. O1 has 1 Si at 1.67 Å and 5 Ba at 2.69 to 3.10 Å. O2 has 1 Si at 1.64 Å and 4 Ba (1 at 2.61, 1 at 2.87 and 2 at 3.16 Å). O3 has 1 Si at 1.65 Å and 5 Ba at 2.71 to 3.29 Å. The shortest Ba–Ba distance is 3.81 Å.", "Formation energy: −2.979 eV per atom, from bcc Ba (space group Im-3m), Si (space group Fd-3m) and O₂ molecules.", "Magnetism: no moments survive from a start with parallel spins.", "Band gap (PBE): 4.76 eV, direct, at Γ."]}, "run_times": {"this_calculation": ["PBE single point, 2 runs (28 atoms): 38 s (90 k-points) and 63 s (24 k-points, spin-polarised) on 4 vCPUs (Intel Xeon).", "PBE relaxation (28 atoms, 24 k-points, 7 steps): 2.6 min on 4 vCPUs (Intel Xeon).", "PBE single point with band energies (28 atoms, 24 k-points, bands at 57 k-points): 8 s on 16 vCPUs (AMD EPYC).", "PBE single point with band energies (28 atoms, 24 k-points, bands at 14 k-points): 20 s on 4 vCPUs (Intel Xeon).", "Together these used 21 vCPU-minutes."]}}